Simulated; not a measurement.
{"step": "MoNCl2* + H* → MoNCl* + HCl*", "face": "β-Mo₂N(001)", "about": "Part of a network of reactions for the thermal atomic layer deposition of Mo2N on itself. The slab was cut from the crystal at rev-vdW-DF2's lattice (a = 4.244, c = 7.987 Å), and is 10.3 Å thick, with its lowest 67% of atoms held and Mo and N outermost. In rev-vdW-DF2 it had the lowest surface energy of 12 endings with the film's own formula, of 8 low-index faces that aren't polar, each in its smallest cell. In rev-vdW-DF2's tests of this slab with Cl, CO and an adatom, a finer k-mesh than the energies' moved an energy of adsorption by up to 0.03 eV (1.3%), a wider cell (where the site was the same) by 0.01 eV (0.4%), and more held layers by 0.01 eV (0.6%), where the percentages are of those energies' mean size. In rev-vdW-DF2 3.5% of the bulk crystal's phonon modes are imaginary, down to 125i cm⁻¹, so it may distort, though this slab didn't. By that functional's static energies this ending would take up more N wherever the film is stable, so a lone fragment here binds to a face that would probably be partly covered. Vibrations are taken on a rigid slab, so by the reduced mass the stretch of a bond to one of its N, other than H's, can be a quarter or more too low. The film is taken to be this form of the crystal, though it may grow in another, or be amorphous.", "method": "Plane-wave PAW DFT in our DFT code. rev-vdW-DF2 made the structures and vibrations, from starts that learned potentials proposed, and r²SCAN+rVV10, optB88-vdW and RPBE are single points on those structures. optB88-vdW is close kin to rev-vdW-DF2, so their agreement shows little, and RPBE has no dispersion, so it binds large fragments too weakly. A star marks what is adsorbed. Each fragment is alone in its cell on a clean face, where a film that grows is crowded and rough. Energies are electronic, with no zero-point energy unless they say so. The slab is Mo72N36, with its lowest 72 atoms held, in a cell of 1.08 nm² by 25 Å, with a dipole correction. Its k-mesh is 2×2 shifted for structures and 3×3 shifted for energies, which are extrapolated from a Gaussian smearing of 0.2 eV. Each energy had a search for lower electronic states. rev-vdW-DF2's also tested for a magnet, and the other methods have spin only where it found one. Wavenumbers are with the slab held still, so by the reduced mass the stretch of a bond to one of its atoms is too low, by up to about half where that atom is much the lighter. Reactants and products are each at their lowest found, and apart, from runs that aren't among those timed here. Atoms count as bonded within 1.22 times the sum of their covalent radii plus 0.1 Å, and hollows of different stacking aren't told apart.", "search": "The learned potential PET-MAD began 36 scans and 80 guesses with the bonds half made, and refined the lowest. Another learned potential climbed from 32 copies of the lowest tops. DFT tried 2 of the lowest paths, and a lower one may exist. Moves between sites and conformers are taken to be faster than the step. One calculator jumped between all these structures, which is the likely cause of any warning on its trajectory's energy.", "known_errors": ["Against 15 barriers of small molecules on Ru, Rh, Ir and NiAl, derived from measurements (three are those of functionals that match molecular beams, one of them RPBE), the mean absolute error was 0.41 eV (46% of the mean size) in rev-vdW-DF2, 0.50 (55%) in r²SCAN+rVV10, 0.35 (39%) in optB88-vdW and 0.16 (18%) in RPBE. On average rev-vdW-DF2 put the 7 from the gas 0.56 eV (77%) too low, the 5 splittings on the surface 0.29 eV (31%) too low and the 3 recombinations 0.28 eV (22%) too high. In rev-vdW-DF2, 29 differences between them of over 0.2 eV (0.87 on average) were 58% off, and 86% had the right sign. So rev-vdW-DF2 missed our pass mark (0.2 eV and 25%, with differences under 50% off and 85% right in sign). RPBE met it. Trends between faces are barely tested. No measured case had a halogen, a precursor or a large ligand, or was on Mo or a silicide.", "In all 26 whole reactions that were checked against tabulated enthalpies (of metal halides, carbonyls and RuO₄), all four methods put the way from the gaseous precursor to the film too far uphill, by a mean 1.6 to 1.9 eV a molecule (47% to 57% of the mean size). Their spread doesn't show this error, and how it's shared among the steps is unknown.", "A random 162 steps were searched again on PET-MAD alone, about three times as hard and from another seed. In rev-vdW-DF2 its top was over 0.1 eV lower (about 14% of a typical barrier) in 24, and that much higher in 11. Only 10 of the lower ones were converged saddles that lead to the products, and those were at most 0.5 eV lower.", "As a test of the program alone, VASP made r²SCAN+rVV10 single points on the same structures for 1099 steps of smaller fragments without spin. Its barriers differed from our DFT code's by a mean 0.004 eV (0.6% of their mean size), and by at most 0.03."], "outcome": "On the lowest proposed path DFT found no saddle, and its products relaxed straight back to the reactants. The path may rise further, so the barrier is a lower bound for it. The top is no stationary point: DFT relaxed it with its reacting coordinates held where PET-MAD's path was highest, and with springs on any other bond within the adsorbate that was about to part.", "reaction_energy_eV": {"rev-vdW-DF2": 1.78, "r²SCAN+rVV10": 1.86, "optB88-vdW": 1.75, "RPBE": 1.65, "range": "0.21 eV, 12% of their mean size (0.11 eV without RPBE)", "signs": "agree"}, "in_rev-vdW-DF2": {"apart": {"MoNCl2*": "Mo to 4 Mo; Cl to 1 Mo (×2); N to 1 Mo", "H*": "H to 4 Mo", "MoNCl*": "Mo to 4 Mo; Cl to 1 Mo; N to 1 Mo", "HCl*": "Cl to 1 Mo"}, "along_the_path": {"before": {"eV_against_the_top_on_the_structures_mesh": -2.2, "parting_Mo1–Cl2_Å": 2.5, "forming_Cl2–H5_Å": 3.05, "bonded": "Mo to 4 Mo; Cl to 1 Mo (×2); N to 1 Mo; H to 4 Mo"}, "top": {"eV_against_the_top_on_the_structures_mesh": 0.0, "parting_Mo1–Cl2_Å": 4.41, "forming_Cl2–H5_Å": 1.4, "bonded": "Mo to 4 Mo; Cl to 1 Mo (×2); N to 1 Mo"}}, "at_the_top": {"bonds_to_the_slab_Å": {"Mo1–Mo(s)": [2.7, 2.73, 2.74, 2.99], "Cl2–Mo(s)": [2.72], "Cl3–Mo(s)": [2.55], "N4–Mo(s)": [2.03]}, "own_bonds_Å": {"Mo1–Cl3": 2.46, "Mo1–N4": 1.73, "Cl2–H5": 1.4}, "bader_charge_e": -0.93, "bader_charges_e": {"Mo1": 0.85, "Cl2": -0.41, "Cl3": -0.59, "N4": -0.94, "H5": 0.16}, "work_function_eV": {"clean": 4.15, "with_it": 4.5}, "d_band_centre_of_the_bonded_atoms_when_clean_eV": -0.31, "largest_move_of_a_slab_atom_Å": 0.14, "wavenumbers_cm-1": "306i 258i 46 82 83 92 113 119 163 172 262 269 447 859 1494", "structure_Å": "Mo1 0.00 0.00 1.62; Cl2 3.81 2.10 2.32; Cl3 -1.21 2.02 2.32; N4 -1.14 -1.29 1.76; H5 3.20 2.76 1.24; Mo(s) -1.34 -1.39 -0.26; Mo(s) 1.62 1.59 -0.32; Mo(s) -1.32 1.56 -0.18; Mo(s) 1.58 -1.30 -0.19; Mo(s) 4.63 1.67 -0.24"}}, "run_times": ["a search for a fragment's poses with the learned potential PET-MAD (112 atoms): 990 s on 16 vCPUs (Intel Xeon).", "a search for a step's saddles with the learned potential PET-MAD (113 atoms): 3,941 s on 16 vCPUs (Intel Xeon).", "rev-vdW-DF2 search for a saddle and its ends in our DFT code, with the learned potential PET-MAD choosing the steps (113 atoms): 3,554 s on 16 vCPUs (Intel Xeon).", "rev-vdW-DF2 relaxation of a slab in our DFT code (108 atoms): 56 s on 16 vCPUs (AMD EPYC).", "rev-vdW-DF2 single point on a slab in our DFT code, with a search for lower electronic states, 3 runs (108 to 113 atoms): 35 to 948 s each on 16 vCPUs (AMD EPYC, Intel Xeon).", "r²SCAN+rVV10 single point on a slab in our DFT code, with a search for lower electronic states, 2 runs (108 to 113 atoms): 331 to 332 s each on 16 vCPUs (Intel Xeon).", "optB88-vdW single point on a slab in our DFT code, with a search for lower electronic states, 2 runs (108 to 113 atoms): 114 to 247 s each on 16 vCPUs (Intel Xeon).", "RPBE single point on a slab in our DFT code, with a search for lower electronic states, 2 runs (108 to 113 atoms): 180 to 222 s each on 16 vCPUs (AMD EPYC, Intel Xeon).", "searches for saddles and their ends with a learned potential, and not DFT (113 atoms): 29 s on one shared H100.", "rev-vdW-DF2 force constants of an adsorbate by finite differences in our DFT code (113 atoms): 588 s on 16 vCPUs (AMD EPYC)."]}